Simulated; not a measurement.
{"formula": "MgNiZn4", "space_group": "Pmma", "property": "orbital make-up of the electronic states", "method": {"name": "r²SCAN, with Löwdin's projections of the states", "program": "our DFT code", "known_error": "In our tests on 61 crystals, our DFT code and VASP agreed within 0.05 eV on a centre and 1 point on a share nine times in ten, but another choice of orbitals often changes a share by 10 to 60% of itself, and typically moves a centre by 0.1 eV, or by 0.3 for an early metal's d and 0.7 for a metal's p."}, "notes": ["Our DFT code projects the states on free atoms' orbitals, made orthogonal by Löwdin's method, and our own script averages over energy, so counts and shares are approximate.", "A shell's centre is the mean energy of the middle 80% of its filled states, over all its element's atoms, and its marks are the means around their 10% and 90% points. Its count includes its share of the bonds, so a formally empty shell has one too.", "In our tests against measurement (in arXiv:1505.05245 and arXiv:2007.11150), r²SCAN put the d states of Zn and Cd 1.6 to 3.2 eV too high.", "Energies are from the Fermi level, and states are counted down to −12 eV, or −17 for Zn 3d. A shell may have gaps between its marks, so its centre is a mean and needn't be a level. Weight in a distant band can pull a mark far out, and the centre too.", "Densities of states are of both spins, and are converged to about 5%, except beside narrow peaks and in dips. Those at the Fermi level are averaged over about 0.1 eV, so beside a steep edge they take in its tail."], "caution": "Some of these results are doubtful; see the notes after them.", "values": {"filled_shells": {"Ni 3d": {"electrons_per_atom": 9.1, "centre_eV": -1.8, "lower_mark_eV": -3.0, "upper_mark_eV": -0.9}, "Zn 3d": {"electrons_per_atom": 10.0, "centre_eV": -7.62, "lower_mark_eV": -8.2, "upper_mark_eV": -7.1}}, "states_at_the_fermi_level_per_eV_per_atom": 0.34, "mean_states_per_eV_per_atom_in_ranges_from_the_fermi_level": {"−1.5 to 0 eV": 0.55, "−0.3 to 0 eV": 0.38, "0 to 0.3 eV": 0.32, "0 to 1.5 eV": 0.27}, "shares_at_the_fermi_level_percent": {"Ni 3d": 27, "Zn 3d": 1, "the rest": 72}, "states_at_the_fermi_level_per_eV_per_atom_of_its_element": {"Ni 3d": 0.55, "Zn 3d": 0.007}}, "structure": {"cell": {"a": 8.366, "b": 2.852, "c": 7.18}, "sites": [["Mg", "2e", 0.25, 0, 0.4508], ["Ni", "2e", 0.25, 0, 0.8221], ["Zn", "2a", 0, 0, 0], ["Zn", "2f", 0.25, 0.5, 0.1106], ["Zn", "4j", 0.033, 0.5, 0.6833]], "relaxed_in": "r²SCAN", "starting_structure": "a calculated one from the Alexandria database"}, "ground_state": {"method": "r²SCAN", "program": "our DFT code", "energy_above_hull_meV_per_atom": 94, "magnetic_order": "none"}, "notes_on_the_results": {"notes": ["Within 1.5 eV of the Fermi level the density of states, per eV and atom and averaged over about 0.1 eV, is highest (1.18) at −1.20 eV. It stays above half of that from −2.33 to −1.02 eV, which reaches beyond those 1.5 eV. Within 1.5 eV of the Fermi level it is lowest (0.19) at the upper end of that range.", "The rest of the states lies in shells that aren't named, such as most elements' outer s, or in no orbital, as between the atoms. At the Fermi level it is so large that the named shells are a poor description. Most metals' empty p shells aren't projected on, so their neighbours' counts and shares take in part of that weight."]}, "run_times": {"this_property": ["Our DFT code, r²SCAN single point with density of states (12 atoms, 300 k-points, 1,656-point k-mesh for the density of states): 21 s on 16 vCPUs (AMD EPYC)."]}}